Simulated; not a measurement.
{"formula": "AgMn4O8", "space_group": "I4/m", "property": "relaxed structure and formation energy", "method": {"name": "r²SCAN", "program": "dft", "known_error": "On oxides and halides in our tests, it missed measured formation enthalpies by 0.07 eV per atom and volumes by 1% on average. Its competing phases and elements may have used any of our builds. Put on one zero, their energies agreed within 0.13 meV per atom in nine of ten, but about one magnetic run in fifty ended in another state."}, "notes": ["A learned potential took the relaxation's first steps, and DFT finished it. No distortion of lower symmetry was looked for, except any that an order of spins or orbitals brings, so the crystal may be unstable against one.", "The hull is built from a list of measured and predicted phases of these elements, in the same method. Most of those were relaxed by a learned potential and then loosely by DFT, which in a few left the potential's cell as it was.", "In our tests the cohesive energies of 22 transition metals missed by 0.4 eV per atom on average, and a compound carries its elements' errors in proportion.", "The states at the Fermi level are averaged over about 0.1 eV.", "A label such as O1 counts that element's sites, in the structure's order.", "The formation energy is relative to fcc Ag, antiferromagnetic δ-Mn (lower in r²SCAN than its usual form) and O₂ molecules.", "Our list of phases has no other structure of this formula, so none was compared.", "Without a U, r²SCAN can turn an insulating oxide or halide with moments into a metal.", "r²SCAN can give a metal moments that are too large, or that the real one lacks, and can choose the wrong order."], "caution": "Some of these results are doubtful; see the notes after them.", "structure": {"cell": {"a": 9.685, "c": 2.843}, "sites": [["Ag", "2a", 0, 0, 0], ["Mn", "8h", 0.1674, 0.3511, 0], ["O", "8h", 0.1524, 0.8022, 0], ["O", "8h", 0.1625, 0.543, 0]], "relaxed_in": "r²SCAN", "before_relaxation": {"source": "a calculated one from the Open Quantum Materials Database", "space_group": "I4/m", "cell": {"a": 9.717, "c": 2.945}, "sites": [["Ag", "2a", 0, 0, 0], ["Mn", "8h", 0.1686, 0.3515, 0], ["O", "8h", 0.15, 0.8045, 0], ["O", "8h", 0.1652, 0.5454, 0]]}}, "values": {"formation_energy_eV_per_atom": -1.839, "energy_above_hull_meV_per_atom": 15, "cohesive_energy_eV_per_atom": 4.8, "band_gap_eV": 0.0, "states_at_fermi_level_per_eV_per_atom": 0.32, "unenhanced_sommerfeld_coefficient_mJ_per_K2_per_mol_of_atoms": 0.75, "density_g_per_cm3": 5.67, "volume_Å3_per_atom": 10.26, "magnetic_order": "antiferromagnetic", "kind_of_order_is_decided_in_this_method": true, "net_moment_μB_per_formula_unit": 0.0, "dimensions_of_bonding": 3, "is_polar": false, "nearest_neighbours_Å": {"Mn–O": 1.86, "Ag–O": 2.42}, "neighbours": {"Ag": "4 O at 2.42 Å and 2 Ag at 2.84 Å [AgO₄ square]", "Mn": "6 O at 1.86 to 1.95 Å [MnO₆ octahedron, angles 83 to 99°]", "O1": "3 Mn (2 at 1.93 and 1 at 1.95 Å) and 1 Ag at 2.42 Å", "O2": "3 Mn (1 at 1.86 and 2 at 1.87 Å)"}, "shortest_distances_of_other_pairs_Å": {"Mn–Mn": 2.84, "Ag–Mn": 3.77}, "lowest_mixture_of_other_formulas": [{"formula": "MnO2", "space_group": "P4_2/mnm", "share_of_atoms": 0.923, "formation_energy_eV_per_atom": -2.008, "structure_is_from": "the Materials Project"}, {"formula": "Ag", "share_of_atoms": 0.077}], "energy_above_that_mixture_meV_per_atom": 15}, "notes_on_the_results": {"notes": ["In r²SCAN+U the crystal comes out ferromagnetic instead.", "Through its 4 O, Ag shares corners with 12 Mn. Through its 6 O, Mn shares edges with 4 Mn, and corners with 3 Ag and 4 Mn (Mn–O–Mn 130°).", "The relaxed crystal is itself among the listed phases, one from OQMD.", "Against the structure on which the magnetic orders were first compared, the lowest one's relaxation strains the crystal by up to 2.1%.", "Its Fermi level lies about 0.5 eV above a gap of about 1.0 eV, with 1 electron between them for every 13 atoms."]}, "run_times": {"relaxation_and_ground_state": ["The learned potential PET-OMat, first guess at the structure, which DFT may not use (13 atoms): 8 s on 4 vCPUs (AMD EPYC).", "r²SCAN single point, 2 runs (13 atoms, spin-polarised): 8 s (192 k-points, light settings) and 11 s (81 k-points) on 4 vCPUs.", "r²SCAN single point, 2 runs (26 atoms, 96 k-points, spin-polarised, light settings): 3 s each on one H100 GPU.", "r²SCAN single point, 2 runs (spin-polarised): 15 s (13 atoms, 625 k-points) and 30 s (26 atoms, 96 k-points, light settings) on 16 vCPUs (AMD EPYC).", "r²SCAN relaxation (13 atoms, 324 k-points, spin-polarised, 6 steps): 4 s on one H100 GPU.", "r²SCAN single point, 2 runs (13 atoms, 192 k-points, light settings): 11 s and 16 s (spin-polarised) on 4 vCPUs (Intel Xeon).", "r²SCAN single point, 9 runs (spin-polarised): from 9 s (26 atoms, 96 k-points, light settings) to 57 s (13 atoms, 648 k-points) on 16 vCPUs (Intel Xeon), summing to 3.6 min.", "r²SCAN single point (26 atoms, 96 k-points, spin-polarised, light settings): 93 s on 4 vCPUs (Intel Xeon 6975P-C).", "r²SCAN relaxation, 2 runs (13 atoms, 324 k-points, spin-polarised): 23 s (7 steps) and 67 s (8 steps) on 16 vCPUs (Intel Xeon).", "r²SCAN single point with band energies (13 atoms, 625 k-points, bands at 414 k-points, spin-polarised): 64 s on 16 vCPUs (Intel Xeon).", "Together these used 2.0 vCPU-hours and 10 s of an H100."]}}